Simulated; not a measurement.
{"formula": "Na2Mg2SbP", "space_group": "P4mm", "property": "spin–orbit splittings at the band edges", "method": {"name": "r²SCAN with spin–orbit coupling", "program": "dft", "known_error": "In our tests on 11 semiconductors with no atom heavier than tellurium, r²SCAN's split-off energies were typically 5% under the measured ones (in Carrier and Wei, arXiv:cond-mat/0403409), while its gaps are usually too narrow, and its spin splittings have had only one test against measurement (Sakano et al., arXiv:1205.3005)."}, "notes": ["The bands, and so the gap, were made self-consistent with spin–orbit coupling, with no atom moved.", "The remaining notes are on the crystal's structure and ground state.", "The gap in r²SCAN is typically 20 to 30% too narrow, by our tests.", "With spin–orbit coupling a gap in r²SCAN is usually too narrow, so it needn't be nearer the real one than the gap without."], "values": {"r²SCAN_gap_without_the_coupling_eV": 1.35, "r²SCAN_gap_with_the_coupling_eV": 1.23, "valence_top_at": "Γ", "conduction_bottom_at": "Γ", "valence_spin_splitting_meV": 0, "valence_spin_splitting_coefficient_α_eV_Å": "under 0.05", "conduction_spin_splitting_meV": 0, "conduction_spin_splitting_coefficient_α_eV_Å": 0.19}, "structure": {"cell": {"a": 4.47, "c": 7.294}, "sites": [["Na", "1a", 0, 0, 0], ["Na", "1b", 0.5, 0.5, 0.2669], ["Mg", "2c", 0.5, 0, 0.6594], ["Sb", "1a", 0, 0, 0.4192], ["P", "1b", 0.5, 0.5, 0.8534]], "relaxed_in": "r²SCAN", "starting_structure": "a calculated one from the Open Quantum Materials Database"}, "ground_state": {"method": "r²SCAN", "program": "dft", "energy_above_hull_meV_per_atom": 32, "magnetic_order": "none"}, "notes_on_the_results": {"notes": ["Without the coupling, neither edge is a threefold level that lies clear of the other bands, so no split-off energy is given.", "Spins at the valence edge: the band's two branches lie within 1 meV of each other. Near Γ they have no splitting that is linear in k, or one with a coefficient under 0.05 eV Å.", "Spins at the conduction edge: the band's two branches lie within 1 meV of each other. Near Γ they part by 2αk, with a linear coefficient α of 0.19 eV Å across [0 0 1] and next to nothing along it. The spins circle round the point at right angles to k, in Rashba's pattern. Their component along any one axis makes up at most 50% of their squared length, with each direction of k weighted by its splitting squared. Rashba's pattern makes up 100% of the spins' squared length, with the same weights."]}, "run_times": {"this_property": ["r²SCAN+SOC single point with band energies (6 atoms, 64 k-points, with a search for the band edges over many further k-points): 14 s on 16 vCPUs (Intel Xeon)."]}}